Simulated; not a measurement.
{"formula": "LiZnN", "space_group": "F-43m", "property": "relaxed structure and ground state", "method": {"name": "B3LYP", "program": "dft", "in_general": "The crystal is relaxed with density functional theory in a plane-wave PAW code, using B3LYP, a hybrid functional that was fitted to molecules, with a fifth of exact exchange, with spin. DFT starts from a learned potential's guess (PET-MAD or PET-OMat) where that lies near the starting structure, and from the starting structure too where the guess goes far. A few collinear magnetic orders are tried wherever a moment survives, and the relaxation keeps the starting symmetry unless such an order lowers it. All this is at 0 K, for perfectly ordered crystals, without zero-point energy, spin–orbit coupling, a Hubbard U or long-range dispersion forces. Here r²SCAN relaxes each crystal first and searches its magnetic orders. B3LYP then relaxes it again on a coarser k-mesh, and its energy is corrected to the usual mesh by the change that r²SCAN shows between the two. In HSE06, where we tested it, that leaves an error of about 2 meV per atom in an insulator, and up to 20 in a metal. Where both functionals give a crystal no moments and a gap of over 0.15 eV, and r²SCAN shows that the coarser mesh displaces its structure, that is corrected in the same way."}, "values": {"volume_Å3_per_atom": 9.91, "density_g_per_cm3": 4.82, "formation_energy_eV_per_atom": -0.36, "band_gap_eV": 2.14, "least_direct_gap_eV": 2.14, "magnetic_order": "none"}, "structure": {"cell": {"a": 4.918}, "sites": [["Li", "4a", 0, 0, 0], ["Zn", "4b", 0.5, 0.5, 0.5], ["N", "4c", 0.25, 0.25, 0.25]], "relaxed_in": "B3LYP", "starting_structure": "a measured one from the Crystallography Open Database", "before_relaxation": {"space_group": "F-43m", "cell": {"a": 4.877}, "sites": [["Li", "4a", 0, 0, 0], ["Zn", "4b", 0.5, 0.5, 0.5], ["N", "4c", 0.25, 0.25, 0.25]]}}, "measured": ["Measured at an unlisted temperature: a = 4.877 Å (Juza and Hund, Naturwissenschaften 33, 121, 1946; COD 1528616). Cells that old were often given in kX units, and so may be 0.2% too short. The relaxed volume is 2.5% larger."], "notes_on_the_results": {"notes": ["Relaxed LiZnN: space group F-43m, 3 atoms in the primitive cell, 9.91 Å³ per atom, 4.82 g/cm³", "Neighbours: Li has 4 N at 2.13 Å and 6 Zn at 2.46 Å [LiN₄ tetrahedron]. Zn has 4 N at 2.13 Å and 6 Li at 2.46 Å [ZnN₄ tetrahedron]. N has 4 Zn at 2.13 Å and 4 Li at 2.13 Å [NZn₄Li₄ cube]. The shortest Li–Li distance is 3.48 Å and Zn–Zn 3.48 Å.", "Formation energy: −0.360 eV per atom, from bcc Li (space group Im-3m), hcp Zn (space group P6_3/mmc) and N₂ molecules.", "Magnetism: no moments.", "r²SCAN had relaxed the crystal to 9.59 Å³ per atom.", "Band gap (B3LYP): 2.14 eV, direct, at Γ. On this structure r²SCAN's gap is 0.90 eV, and direct."]}, "run_times": {"this_calculation": ["r²SCAN single point, 4 runs (3 atoms): from 3 s (11×11×11 k-mesh) to 8 s (12×12×12 k-mesh) on 4 vCPUs, summing to 18 s.", "r²SCAN relaxation (3 atoms, 7×7×7 k-mesh, 5 steps): 4 s on 4 vCPUs (Intel Xeon).", "B3LYP relaxation (3 atoms, 6×6×6 k-mesh, 5 steps): 5 s on 16 vCPUs (AMD EPYC).", "r²SCAN single point with band energies, 2 runs (3 atoms, 9×9×9 k-mesh): 3 s (bands at 2 k-points) and 4 s (bands at 132 k-points) on 4 vCPUs (AMD EPYC).", "B3LYP single point (3 atoms, 8×8×8 k-mesh): 4 s on 16 vCPUs (AMD EPYC).", "Together these used 4.3 vCPU-minutes."]}}